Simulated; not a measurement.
{"formula": "Hf3ZrAs4", "space_group": "P3m1", "property": "Bader charges", "method": {"name": "r²SCAN, with Bader's analysis of the density", "program": "our DFT code", "known_error": "In our tests on over 100 crystals, our DFT code's and VASP's mean charges of an element differed by 0.01 e in the median, and by about 0.3 e at most, in perchlorates, where our DFT code's match a calculation with all the electrons."}, "notes": ["Sites are numbered by element in the order of the structure's list, and are given only where an element's atoms differ by 0.05 e or more.", "A Bader charge is not an oxidation state: in a salt it's usually smaller, and in an alloy it also counts how the atoms share the space.", "Our own script averages the atoms' charges, and gives any maximum of the density on a bond between two like atoms of a non-metal or metalloid to those atoms.", "Electrons between the atoms, as in an electride, count as an atom's unless the density has a maximum there.", "The values leave out spin–orbit coupling."], "values": {"mean_charges_e": {"Hf": 1.69, "Zr": 1.62, "As": -1.68}, "charges_of_unlike_sites_e": {"As1": -1.55, "As2": -1.56, "As3": -1.8, "As4": -1.79}, "mean_basin_volumes_Å3": {"Hf": 14.2, "Zr": 14.5, "As": 25.6}}, "structure": {"cell": {"a": 3.803, "c": 12.74}, "sites": [["Hf", "1a", 0, 0, 0], ["Hf", "1a", 0, 0, 0.2643], ["Hf", "1b", "1/3", "2/3", 0.498], ["Zr", "1b", "1/3", "2/3", 0.7654], ["As", "1a", 0, 0, 0.629], ["As", "1b", "1/3", "2/3", 0.1326], ["As", "1c", "2/3", "1/3", 0.3811], ["As", "1c", "2/3", "1/3", 0.8849]], "relaxed_in": "r²SCAN", "starting_structure": "a calculated one from the Open Quantum Materials Database"}, "ground_state": {"method": "r²SCAN", "program": "our DFT code", "energy_above_hull_meV_per_atom": 0, "magnetic_order": "none"}, "run_times": {"this_property": ["Our DFT code, r²SCAN single point with Bader charges (8 atoms, 676 k-points): 34 s on 4 vCPUs (AMD EPYC)."]}}